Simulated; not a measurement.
{"formula": "La5Pt2", "space_group": "C2/c", "property": "Bader charges", "method": {"name": "r²SCAN, with Bader's analysis of the density", "program": "our DFT code", "known_error": "In our tests on over 100 crystals, our DFT code's and VASP's mean charges of an element differed by 0.01 e in the median, and by about 0.3 e at most, in perchlorates, where our DFT code's match a calculation with all the electrons."}, "notes": ["Sites are numbered by element in the order of the structure's list, and are given only where an element's atoms differ by 0.05 e or more.", "A Bader charge is not an oxidation state: in a salt it's usually smaller, and in an alloy it also counts how the atoms share the space.", "Our own script averages the atoms' charges, and gives any maximum of the density on a bond between two like atoms of a non-metal or metalloid to those atoms.", "Electrons between the atoms, as in an electride, count as an atom's unless the density has a maximum there.", "The values leave out spin–orbit coupling."], "caution": "The crystal's structure or ground state is in some doubt; see the notes after the results.", "structure": {"cell": {"a": 17.659, "b": 6.857, "c": 7.366, "beta": 96.7}, "sites": [["La", "4e", 0, 0.0719, 0.25], ["La", "8f", 0.0934, 0.3966, 0.9239], ["La", "8f", 0.2172, 0.0665, 0.3234], ["Pt", "8f", 0.1099, 0.1952, 0.5807]], "relaxed_in": "r²SCAN", "starting_structure": "a calculated one from the Open Quantum Materials Database"}, "values": {"mean_charges_e": {"La": 0.89, "Pt": -2.22}, "charges_of_unlike_sites_e": {"La1": 1.14, "La2": 0.89, "La3": 0.76}, "mean_basin_volumes_Å3": {"La": 30.2, "Pt": 35.3}}, "ground_state": {"method": "r²SCAN", "program": "our DFT code", "energy_above_hull_meV_per_atom": 16, "magnetic_order": "ferromagnetic", "kind_of_order_is_decided_in_this_method": false}, "notes_on_the_results": {"notes": ["The remaining notes are on the crystal's structure and ground state.", "The magnetic order is undecided, since a rougher run with opposed spins, which are slight within the atomic spheres, ended near or below parallel spins and wasn't followed up. DFT often gives a metal weak moments that the real one lacks, so this one's may not be real."]}, "run_times": {"this_property": ["Our DFT code, r²SCAN single point with Bader charges (14 atoms, 216 k-points, spin-polarised): 8.7 min on 16 vCPUs (AMD EPYC)."]}}